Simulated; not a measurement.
{"formula": "C10H7N3", "space_group": "P-1", "property": "band gap", "method": {"name": "HSE06, without phonons or spin–orbit coupling, but for the values that name the coupling", "program": "dft", "known_error": ""}, "notes": ["Coordinates of k are in the reciprocal axes of the conventional cell."], "structure": {"cell": {"a": 6.698, "b": 7.092, "c": 9.845, "alpha": 70.93, "beta": 71.3, "gamma": 64.24}, "sites": [["C", "2i", 0.0263, 0.2217, 0.3638], ["C", "2i", 0.0705, 0.2299, 0.0711], ["C", "2i", 0.1255, 0.7893, 0.8246], ["C", "2i", 0.1462, 0.7936, 0.6803], ["C", "2i", 0.2192, 0.2389, 0.2645], ["C", "2i", 0.2452, 0.2446, 0.1157], ["C", "2i", 0.2764, 0.254, 0.8375], ["C", "2i", 0.3006, 0.2563, 0.6872], ["C", "2i", 0.3466, 0.6977, 0.2329], ["C", "2i", 0.4524, 0.273, 0.8791], ["H", "2i", 0.0073, 0.2205, 0.4775], ["H", "2i", 0.2554, 0.7975, 0.8634], ["H", "2i", 0.2286, 0.6935, 0.1805], ["H", "2i", 0.2954, 0.8092, 0.5991], ["H", "2i", 0.2607, 0.8283, 0.2915], ["H", "2i", 0.3513, 0.2492, 0.2992], ["H", "2i", 0.3985, 0.5494, 0.3159], ["N", "2i", 0.0911, 0.2334, 0.9293], ["N", "2i", 0.3264, 0.258, 0.565], ["N", "2i", 0.4346, 0.2652, 0.0175]], "relaxed_in": "r²SCAN+rVV10", "starting_structure": "a measured one from the Crystallography Open Database"}, "values": {"band_gap_eV": 3.47, "gap_type": "direct", "valence_top_at": "zone-boundary point k = (0, 0.5, 0)", "conduction_bottom_at": "zone-boundary point k = (0, 0.5, 0)", "least_direct_gap_eV": 3.47, "band_gap_with_spin_orbit_eV": 3.47}, "ground_state": {"method": "r²SCAN+rVV10", "program": "dft", "energy_above_hull_meV_per_atom": 245, "band_gap_eV": 2.58, "magnetic_order": "none"}, "notes_on_the_results": {"notes": ["The conduction bands are as low at a point near k = (0.4, −0.2, 0.19), to within 0.01 eV.", "Spin–orbit coupling doesn't change the gap in r²SCAN on this structure, and so is taken not to change HSE06's.", "The remaining notes are on the crystal's structure and ground state.", "Its volume ends 8% smaller than in the measured structure from which it began. The calculation leaves out thermal and zero-point expansion."]}, "run_times": {"this_property": ["HSE06 single point with band energies (40 atoms, 36 k-points, bands at 9 k-points): 22 s on 32 vCPUs (Intel Xeon).", "r²SCAN single point, 2 runs (40 atoms): 7 s (36 k-points) and 12 s (108 k-points) on 16 vCPUs (AMD EPYC).", "r²SCAN single point with band energies, 3 runs (40 atoms, 36 k-points): from 7 s (bands at 15 k-points) to 16 s (bands at 105 k-points) on 16 vCPUs (AMD EPYC), summing to 32 s.", "r²SCAN+SOC single point with band energies (40 atoms, 36 k-points, with a search for the band edges over many further k-points): 19 s on 16 vCPUs (AMD EPYC).", "Together these used 30 vCPU-minutes.", "Of these, the runs added for a study of the band edges with spin–orbit coupling (methods run: r²SCAN, r²SCAN+SOC) used 19 vCPU-minutes.", "A calculation may also rest on runs that weren't added for it."]}}